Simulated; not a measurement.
{"formula": "Sc2Mg2Ru", "space_group": "I4/mmm", "property": "relaxed structure and formation energy", "method": {"name": "r²SCAN", "program": "dft", "known_error": "On alloys and other crystals with few anions or none in our tests, it missed measured formation enthalpies by 0.05 eV per atom and volumes by 1.5% on average. Its competing phases and elements may have used one too. Put on one zero, their energies agreed within 0.13 meV per atom in nine of ten, but about one magnetic run in fifty ended in another state."}, "notes": ["A learned potential took the relaxation's first steps, and DFT finished it. No distortion of lower symmetry was looked for, except any that an order of spins or orbitals brings, so the crystal may be unstable against one.", "The hull is built from a list of measured and predicted phases of these elements, in the same method. Most of those were relaxed by a learned potential and then loosely by DFT, which in a few left the potential's cell as it was.", "In our tests the cohesive energies of 22 transition metals missed by 0.4 eV per atom on average, and a compound carries its elements' errors in proportion.", "The states at the Fermi level are averaged over about 0.1 eV.", "Our list of phases has no other structure of this formula, so none was compared."], "values": {"formation_energy_eV_per_atom": -0.347, "energy_above_hull_meV_per_atom": 0, "cohesive_energy_eV_per_atom": 3.9, "band_gap_eV": 0.0, "states_at_fermi_level_per_eV_per_atom": 0.45, "unenhanced_sommerfeld_coefficient_mJ_per_K2_per_mol_of_atoms": 1.05, "density_g_per_cm3": 3.86, "volume_Å3_per_atom": 20.62, "magnetic_order": "none", "dimensions_of_bonding": 3, "is_polar": false, "nearest_neighbours_Å": {"Sc–Ru": 2.75, "Mg–Mg": 3.09}, "neighbours": {"Sc": "4 Ru at 2.75 Å, 5 Sc (1 at 3.03 and 4 at 3.25 Å) and 4 Mg at 3.28 Å", "Mg": "8 Mg (4 at 3.09 and 4 at 3.25 Å) and 4 Sc at 3.28 Å [cuboctahedron]", "Ru": "8 Sc at 2.75 Å [cube]"}, "shortest_distances_of_other_pairs_Å": {"Ru–Ru": 3.25, "Mg–Ru": 3.86}, "lowest_mixture_of_other_formulas": [{"formula": "Sc2MgRu", "space_group": "P4/mmm", "share_of_atoms": 0.8, "formation_energy_eV_per_atom": -0.425, "structure_is_from": "the Materials Project"}, {"formula": "Mg", "share_of_atoms": 0.2}], "energy_above_that_mixture_meV_per_atom": -7}, "structure": {"cell": {"a": 3.245, "c": 19.581}, "sites": [["Sc", "4e", 0, 0, 0.4225], ["Mg", "4e", 0, 0, 0.1973], ["Ru", "2a", 0, 0, 0]], "relaxed_in": "r²SCAN", "before_relaxation": {"source": "a calculated one, made by putting other elements into a structure from the Materials Project or the Crystallography Open Database and relaxing it with the learned potential PET-OMat", "space_group": "I4/mmm", "cell": {"a": 3.246, "c": 19.959}, "sites": [["Sc", "4e", 0, 0, 0.4231], ["Mg", "4e", 0, 0, 0.1964], ["Ru", "2a", 0, 0, 0]]}}, "notes_on_the_results": {"notes": ["The formation energy is relative to hcp Sc (ferromagnetic in r²SCAN, unlike the real metal; the moments lower it by about 40 meV per atom), hcp Mg and hcp Ru.", "The relaxed crystal is itself among the listed phases, one from Alexandria.", "No lower state came from starting with parallel spins."]}, "run_times": {"relaxation_and_ground_state": ["The learned potential PET-MAD, first guess at the structure, which DFT may not use (5 atoms): 8 s on 4 vCPUs (AMD EPYC).", "r²SCAN single point, 5 runs (5 atoms): from 5 s (324 k-points, light settings) to 10 s (324 k-points, spin-polarised, light settings) on 4 vCPUs (AMD EPYC), summing to 39 s.", "r²SCAN relaxation (5 atoms, 400 k-points, 5 steps): 12 s on 4 vCPUs (AMD EPYC).", "r²SCAN single point with band energies (5 atoms, 576 k-points, bands at 198 k-points): 17 s on 4 vCPUs (AMD EPYC).", "Together these used 5.1 vCPU-minutes."]}}